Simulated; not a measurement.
{"property": "core-level binding energies and their shifts (XPS)", "surface": "bare InAs(110)", "species": "What this step leaves on the surface.", "step": "Dissociative adsorption, on bare InAs(110): ZnEt₂ dissociates at its bond to Et", "equation": "ZnEt₂ → ZnEt* + Et*", "notation": "A star marks what is bound to the surface. Et is ethyl.", "molecules": ["ZnEt₂, diethylzinc (DEZ)"], "structure_from": "r²SCAN+rVV10 in our DFT code relaxed it, after a search with a learned potential. In that functional the step's energy is -1.33 eV, where a negative one is downhill. That doesn't show that the step occurs, and the product may have lower forms.", "series": ["Core levels after a step on several surfaces: ZnEt₂ dissociates at its bond to Et, changing the surface"], "slab": "The slab was cut from the bulk crystal, with 5 atomic layers and a bare, relaxed back. The lowest 2 are held. Here its cell has 30 In, 30 As, Zn, 4 C and 10 H in all, on 1.57 nm², which makes 0.64 of the added species per nm².", "definition": "A binding energy is the energy that takes one electron out of that atom's core shell, with the other electrons relaxed and the nuclei held, as in the main line of an X-ray photoelectron spectrum (XPS). It counts from the clean face's vacuum level, with the substrate's own lines held where they are on the clean face, as spectra are aligned in practice. A measured spectrum counts from the sample's Fermi level, and so lies several eV lower, so it's the distances between the lines here, the substrate's included, that compare with one. A shift is this line less the other, so that a positive one is a higher binding energy. Its initial-state part is the change in the depth of the shell's Kohn–Sham level without a hole, and its final-state part is the rest, which is negative where the hole is better screened. Satellites, multiplets and vibrations are left out.", "method": "Plane-wave PAW DFT in VASP 6.6.1, in r²SCAN, HSE06 and PBEsol, all on that one structure, with a cutoff of 450 eV, real-space projectors, Gaussian smearing of 0.05 eV, a shifted 2×2 mesh, and the Coulomb kernel cut off across the vacuum. The PAW files are In_d, As_GW, Zn, C and H. Each energy is the difference of two self-consistent total energies, with and without the hole (ΔSCF). The hole is spherical and has no spin, and the rest of the core is frozen. The runs have no spin. The electron leaves the slab. Our own classical correction turns the thin slab, with a hole in every cell, into a thick solid with one hole. It treats the hole as a charge in a layered dielectric (after Komsa and Pasquarello, Phys. Rev. Lett. 110, 095505, 2013), whose permittivity is the slab's own answer to a field in r²SCAN. With a hole the bands' fillings are held, with few or no empty bands, so VASP's warnings of too few bands and of their order are expected. The energy is minimised until a step gains under 3 meV, or for at most 16 steps (twice, if those still gain over 30), in PBEsol from the ground state's orbitals, and then in each other functional from the last one's. That aims at the state which grows out of the ground state, though where the hole pulls an empty level down, electrons can drift into it. HSE06 took one point of that mesh, plus r²SCAN's change from there to the whole mesh. Charges are Bader's, from critic2, and count the hole's own. They're only a rough guide to a shift, since a hole makes its atom's basin swell, and the border between two atoms of one element moves easily. So a species' gain of Bader electrons overstates what the hole draws from the slab, most of all where its atom is bonded to the surface. A bond here is a distance within about 0.4 Å of the sum of two covalent radii.", "scale": "The calculation gives only differences, so each functional is made to match one measured line of each element, which no shift depends on: Zn 2p3/2 at 1021.8 eV from the Fermi level in zinc (as given by the X-Ray Data Booklet), with HSE06 made to match r²SCAN on ZnMe2 gas instead; C 1s at 290.84 eV in CH4 gas (as given by Wang and Chong, 2025); In 3d5/2 at 443.9 eV from the Fermi level in indium (as given by the X-Ray Data Booklet), with HSE06 made to match r²SCAN on InMe3 gas instead; As 3d5/2 at 41.7 eV from the Fermi level in arsenic (as given by the X-Ray Data Booklet), with HSE06 made to match r²SCAN on AsH3 gas instead. ", "known_errors": "Our lab check was on bare and ended faces of Si, Ge, diamond and SiC, small organic molecules on Si and Ge, and bare III–V faces. r²SCAN missed 31 measured shifts between two lines of one element in one sample by 0.12 eV on average, or 25% of their mean size (HSE06 by 0.12 eV and PBEsol by 0.14 eV), and by 0.6 at most, and had the right sign in 24 of the 25 of 0.2 eV or more. It missed 6 distances between lines of unlike elements by 0.17 eV on average, or 0.06% (HSE06 by 0.16 eV and PBEsol by 0.24 eV), and by 0.3 at most. In a change of those from one species or surface to another it missed by 0.23 eV, or 25% of the changes' mean size. That met our own marks. It had no case like this one, with such a species on this sort of substrate, so these values' errors may be larger. The scale of Zn, In and As is set in a metallic crystal, and carries over to other materials less well. On such scales r²SCAN's binding energies of gases were off from measurements by -0.1 to +0.1 eV for Sn, -1.2 to -0.3 eV for Ti, -1.1 to -0.3 eV for Cr, +0.3 to +0.4 eV for Fe and +0.2 to +0.9 eV for Co (at most 0.3%), and no other element was tested. A distance between such a line and another element's has that error too, and shifts between like compounds should be surer. On the molecules by which we chose the PAW files, r²SCAN's shifts differed on average from those of all-electron PySCF, whose whole core relaxes, by 0.14 eV for Zn (6%; 3 molecules; 0.29 eV in the final-state part alone), 0.05 eV for C (1%; 10 molecules; 0.03 eV in the final-state part alone), 0.04 eV for In (2%; 3 molecules; 0.08 eV in the final-state part alone) and 0.07 eV for As (3%; 3 molecules; 0.03 eV in the final-state part alone). In tests on a few insulators and semiconductors, a line moved by 0.03 eV on average and 0.16 at most with the holes twice as far apart, at the same coverage (21 holes, in PBEsol); by 0.03 eV on average and 0.10 at most with a thicker slab (9 holes, in PBEsol); by 0.01 eV on average and 0.08 at most with a finer k-mesh (15 holes, in PBEsol); by 0.03 eV on average and 0.13 at most with a cutoff of 600 eV and exact projectors (9 holes, in r²SCAN). Between our thin slabs of one compound, the distance of the substrate's own lines from each other varies by up to about 0.4 eV (0.7 in SrTiO₃). No shift of a surface species from a free molecule was checked against measurements, and such a one also has the error of the face's vacuum level. The lines are for this coverage, and include the field of the species in the other cells. In three PBEsol tests outside metals, a quarter of the coverage moved a line by 0.14 to 0.37 eV, or 14 to 27% of the species' change to the vacuum level. A line also depends on its structure: bonds 0.02 Å shorter moved one molecule's Hf 4f by 0.22 eV.", "substrate": {"about": "Its own lines are of a hole on one atom near the clean slab's middle, which is only 5 Å under its outermost atoms, moved by their initial-state shifts to the mean of that element's atoms there.", "binding_energy_eV": {"In 3d5/2": {"r²SCAN": 449.02, "HSE06": 448.98, "PBEsol": 448.92}, "As 3d5/2": {"r²SCAN": 45.34, "HSE06": 45.39, "PBEsol": 45.45}}, "electronic_permittivity_in_the_slab's_middle_in_r²SCAN": 11.8, "change_of_the_vacuum_level_from_the_clean_face's_in_r²SCAN_eV": -0.26}, "lines": [{"line": "Zn 2p3/2", "atom": "Zn1", "which_is": "Zn in C2H5Zn, bonded to C, and to As of the surface", "atoms_like_it_with_itself": 1, "bond_lengths_ang": {"C": [1.94], "surface As": [2.33]}, "height_over_the_clean_face's_outermost_heavy_atom_ang": 0.9, "binding_energy_eV": {"r²SCAN": 1027.28, "HSE06": 1027.27, "PBEsol": 1027.1}, "shifts": [{"from": "free ZnEt2's Zn bonded to 2 C", "eV": {"r²SCAN": -1.14, "HSE06": -1.14, "PBEsol": -1.26}, "initial-state_part_in_r²SCAN_eV": 1.01, "final-state_part_in_r²SCAN_eV": -2.15}], "in_r²SCAN": {"bader_charge_without_and_with_the_hole_e": [0.62, 0.99], "species'_gain_of_bader_electrons_with_the_hole": 0.46, "correction_for_the_hole's_images_already_included_eV": 2.04}}, {"line": "C 1s", "atom": "C2", "which_is": "C in C2H5, bonded to 2 H and C, and to In of the surface", "atoms_like_it_with_itself": 1, "bond_lengths_ang": {"H": [1.09, 1.09], "C": [1.52], "surface In": [2.19]}, "height_over_the_clean_face's_outermost_heavy_atom_ang": 1.7, "binding_energy_eV": {"r²SCAN": 287.97, "HSE06": 287.96, "PBEsol": 288.1}, "shifts": [{"from": "free ZnEt2's C bonded to 2 H, C and Zn", "eV": {"r²SCAN": -1.48, "HSE06": -1.5, "PBEsol": -1.52}, "initial-state_part_in_r²SCAN_eV": 0.64, "final-state_part_in_r²SCAN_eV": -2.12}], "in_r²SCAN": {"bader_charge_without_and_with_the_hole_e": [-0.25, -1.15], "species'_gain_of_bader_electrons_with_the_hole": 0.45, "correction_for_the_hole's_images_already_included_eV": 2.16}}, {"line": "C 1s", "atom": "C3", "which_is": "C in C2H5Zn, bonded to 2 H, C and Zn", "atoms_like_it_with_itself": 1, "bond_lengths_ang": {"H": [1.09, 1.1], "C": [1.53], "Zn": [1.94]}, "height_over_the_clean_face's_outermost_heavy_atom_ang": 1.9, "binding_energy_eV": {"r²SCAN": 288.59, "HSE06": 288.56, "PBEsol": 288.66}, "shifts": [{"from": "free ZnEt2's C bonded to 2 H, C and Zn", "eV": {"r²SCAN": -0.86, "HSE06": -0.9, "PBEsol": -0.96}, "initial-state_part_in_r²SCAN_eV": 1.06, "final-state_part_in_r²SCAN_eV": -1.92}], "in_r²SCAN": {"bader_charge_without_and_with_the_hole_e": [-0.25, -1.15], "species'_gain_of_bader_electrons_with_the_hole": 0.35, "correction_for_the_hole's_images_already_included_eV": 2.22}}, {"line": "C 1s", "atom": "C4", "which_is": "C in C2H5, bonded to 3 H and C", "atoms_like_it_with_itself": 1, "bond_lengths_ang": {"H": [1.09, 1.09, 1.1], "C": [1.52]}, "height_over_the_clean_face's_outermost_heavy_atom_ang": 2.2, "binding_energy_eV": {"r²SCAN": 289.07, "HSE06": 289.04, "PBEsol": 289.06}, "shifts": [{"from": "free ZnEt2's C bonded to 3 H and C", "eV": {"r²SCAN": -1.3, "HSE06": -1.34, "PBEsol": -1.35}, "initial-state_part_in_r²SCAN_eV": 0.39, "final-state_part_in_r²SCAN_eV": -1.69}], "in_r²SCAN": {"bader_charge_without_and_with_the_hole_e": [0.04, -1.08], "species'_gain_of_bader_electrons_with_the_hole": 0.24, "correction_for_the_hole's_images_already_included_eV": 2.27}}, {"line": "C 1s", "atom": "C5", "which_is": "C in C2H5Zn, bonded to 3 H and C", "atoms_like_it_with_itself": 1, "bond_lengths_ang": {"H": [1.09, 1.09, 1.09], "C": [1.53]}, "height_over_the_clean_face's_outermost_heavy_atom_ang": 3.2, "binding_energy_eV": {"r²SCAN": 289.59, "HSE06": 289.56, "PBEsol": 289.57}, "shifts": [{"from": "free ZnEt2's C bonded to 3 H and C", "eV": {"r²SCAN": -0.78, "HSE06": -0.81, "PBEsol": -0.84}, "initial-state_part_in_r²SCAN_eV": 0.65, "final-state_part_in_r²SCAN_eV": -1.43}], "in_r²SCAN": {"bader_charge_without_and_with_the_hole_e": [0.07, -1.07], "species'_gain_of_bader_electrons_with_the_hole": 0.24, "correction_for_the_hole's_images_already_included_eV": 2.49}}, {"line": "In 3d5/2", "atom": "In6", "which_is": "surface In bonded to 3 As, and to C of the species", "atoms_like_it_with_itself": 1, "bond_lengths_ang": {"As": [2.64, 2.68, 2.8], "species C": [2.19]}, "height_over_the_clean_face's_outermost_heavy_atom_ang": -0.1, "binding_energy_eV": {"r²SCAN": 448.76, "HSE06": 448.72, "PBEsol": 448.7}, "shifts": [{"from": "the substrate's own line", "eV": {"r²SCAN": -0.26, "HSE06": -0.26, "PBEsol": -0.22}, "initial-state_part_in_r²SCAN_eV": -0.5, "final-state_part_in_r²SCAN_eV": 0.24}], "in_r²SCAN": {"bader_charge_without_and_with_the_hole_e": [0.92, 1.05], "correction_for_the_hole's_images_already_included_eV": 1.97}}, {"line": "As 3d5/2", "atom": "As7", "which_is": "surface As bonded to 3 In, and to Zn of the species", "atoms_like_it_with_itself": 1, "bond_lengths_ang": {"In": [2.62, 2.65, 2.8], "species Zn": [2.33]}, "height_over_the_clean_face's_outermost_heavy_atom_ang": -0.3, "binding_energy_eV": {"r²SCAN": 45.47, "HSE06": 45.51, "PBEsol": 45.57}, "shifts": [{"from": "the substrate's own line", "eV": {"r²SCAN": 0.13, "HSE06": 0.12, "PBEsol": 0.12}, "initial-state_part_in_r²SCAN_eV": -0.07, "final-state_part_in_r²SCAN_eV": 0.2}], "in_r²SCAN": {"bader_charge_without_and_with_the_hole_e": [-0.8, -0.81], "correction_for_the_hole's_images_already_included_eV": 1.95}}], "agreement_of_the_functionals": {"shifts_whose_sign_they_agree_on": 7, "shifts_whose_sign_they_disagree_on": 0, "their_mean_span": "0.06 eV, or 7% of the shifts' mean size"}, "clean_face's_top_atoms'_binding_energies_in_r²SCAN_eV": ["As bonded to 3 In, 0.0 Å deep: 45.21", "In bonded to 3 As, 0.7 Å deep: 449.32"], "structure": {"about": "In Å, with z along the outward normal. The atoms with lines are numbered, and the rest of the species and the slab's nearest atoms follow.", "cell_ang": [[12.903, 0.0, 0.0], [0.0, 12.165, 0.0], [0.0, 0.0, 24.0]], "atoms": ["Zn1 0.00 0.00 0.00", "C2 -2.98 -4.45 0.78", "C3 0.93 1.37 1.01", "C4 -1.55 -4.36 1.28", "C5 1.50 0.85 2.34", "In6 -3.40 -3.20 -0.98", "As7 -1.06 -1.68 -1.21", "H -1.39 -5.02 2.15", "H -0.83 -4.68 0.52", "H -1.28 -3.35 1.59", "H -3.69 -4.14 1.55", "H -3.23 -5.47 0.48", "H 2.20 0.03 2.18", "H 2.04 1.64 2.87", "H 0.71 0.50 3.01", "H 0.26 2.22 1.18", "H 1.76 1.72 0.39", "In 1.24 -2.83 -1.70", "As -5.34 -1.42 -0.85", "In -1.05 -0.15 -3.37", "In 1.12 3.34 -1.61", "As -3.19 -4.63 -3.24", "As -1.05 4.60 -0.90", "As -5.34 -7.54 -0.91", "As 3.28 4.62 -0.91", "As 3.26 -1.44 -0.90"]}, "run_times": ["the ground state of a slab in VASP, in PBEsol and then r²SCAN, with its answer to a field (75 atoms): 1,160 s on 16 vCPUs (Intel Xeon).", "the ground state of a slab in VASP, in PBEsol and then r²SCAN and then HSE06 (75 atoms): 1,888 s on 16 vCPUs (Intel Xeon).", "a core hole of a slab in VASP, in PBEsol and then r²SCAN, 7 runs (75 atoms): 434 to 929 s each on 16 vCPUs (AMD EPYC, Intel Xeon).", "a core hole of a slab in VASP, in PBEsol and then r²SCAN and then HSE06, 7 runs (75 atoms): 1,089 to 1,494 s each on 16 vCPUs (AMD EPYC, Intel Xeon)."]}